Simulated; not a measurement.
{"formula": "MgRh2Pt8", "space_group": "C2/m", "property": "relaxed structure and formation energy", "method": {"name": "r²SCAN", "program": "dft", "known_error": "On alloys and other crystals with few anions or none in our tests, it missed measured formation enthalpies by 0.05 eV per atom and volumes by 1.5% on average. Its competing phases and elements may have used any of our builds. Put on one zero, their energies agreed within 0.13 meV per atom in nine of ten, but about one magnetic run in fifty ended in another state."}, "notes": ["A learned potential took the relaxation's first steps, and DFT finished it. No distortion of lower symmetry was looked for, except any that an order of spins or orbitals brings, so the crystal may be unstable against one.", "The values with spin–orbit coupling rest on a further run, with no atom moved and the spins started along c. All the others leave it out.", "The hull is built from a list of measured and predicted phases of these elements, in the same method. Most of those were relaxed by a learned potential and then loosely by DFT, which in a few left the potential's cell as it was.", "In our tests the cohesive energies of 22 transition metals missed by 0.4 eV per atom on average, and a compound carries its elements' errors in proportion.", "The states at the Fermi level are averaged over about 0.1 eV.", "A label such as Pt1 counts that element's sites, in the structure's order.", "The formation energy is relative to hcp Mg, fcc Rh and fcc Pt.", "Our list of phases has no other structure of this formula, so none was compared.", "The magnetic orders were compared without spin–orbit coupling, which is strong on Rh, and can change which is lowest."], "caution": "Some of these results are doubtful; see the notes after them.", "values": {"formation_energy_eV_per_atom": -0.229, "energy_above_hull_meV_per_atom": 31, "cohesive_energy_eV_per_atom": 5.5, "band_gap_eV": 0.0, "states_at_fermi_level_per_eV_per_atom": 1.24, "unenhanced_sommerfeld_coefficient_mJ_per_K2_per_mol_of_atoms": 2.92, "density_g_per_cm3": 18.04, "volume_Å3_per_atom": 14.98, "magnetic_order": "ferromagnetic", "kind_of_order_is_decided_in_this_method": false, "net_moment_μB_per_formula_unit": 1.54, "formation_energy_with_spin_orbit_eV_per_atom": -0.22, "band_gap_with_spin_orbit_eV": 0.0, "states_at_fermi_level_with_spin_orbit_per_eV_per_atom": 1.25, "dimensions_of_bonding": 3, "is_polar": false, "nearest_neighbours_Å": {"Pt–Pt": 2.71, "Rh–Pt": 2.72, "Mg–Pt": 2.74}, "neighbours": {"Mg": "12 Pt at 2.74 to 2.78 Å [cuboctahedron]", "Rh": "10 Pt at 2.72 to 2.79 Å and 2 Rh at 2.77 Å [cuboctahedron]", "Pt1": "8 Pt at 2.71 to 2.87 Å, 3 Rh (2 at 2.72 and 1 at 2.76 Å) and 1 Mg at 2.74 Å [cuboctahedron]", "Pt2": "8 Pt at 2.74 to 2.84 Å, 1 Mg at 2.75 Å and 3 Rh (1 at 2.77 and 2 at 2.79 Å) [cuboctahedron]", "Pt3": "7 Pt at 2.71 to 2.80 Å, 3 Rh (1 at 2.72 and 2 at 2.79 Å) and 2 Mg at 2.77 Å [cuboctahedron]", "Pt4": "1 Rh at 2.72 Å, 9 Pt at 2.77 to 2.80 Å and 2 Mg at 2.78 Å [cuboctahedron]"}, "shortest_distances_of_other_pairs_Å": {"Mg–Mg": 3.9, "Mg–Rh": 3.96}, "lowest_mixture_of_other_formulas": [{"formula": "MgPt7", "space_group": "Fm-3m", "share_of_atoms": 0.727, "formation_energy_eV_per_atom": -0.348, "structure_is_from": "the Materials Project"}, {"formula": "Rh3Pt", "space_group": "I4/mmm", "share_of_atoms": 0.182, "formation_energy_eV_per_atom": -0.023, "structure_is_from": "the Materials Project"}, {"formula": "RhPt", "space_group": "I4_1/amd", "share_of_atoms": 0.091, "formation_energy_eV_per_atom": -0.029, "structure_is_from": "Alexandria"}], "energy_above_that_mixture_meV_per_atom": 31}, "structure": {"cell": {"a": 14.118, "b": 3.901, "c": 6.21, "beta": 105.45}, "sites": [["Mg", "2a", 0, 0, 0], ["Rh", "4i", 0.2764, 0, 0.368], ["Pt", "4i", 0.0931, 0, 0.4474], ["Pt", "4i", 0.1819, 0, 0.9157], ["Pt", "4i", 0.3636, 0, 0.8152], ["Pt", "4i", 0.4537, 0, 0.2733]], "relaxed_in": "r²SCAN", "before_relaxation": {"source": "a calculated one from the Alexandria database", "space_group": "C2/m", "cell": {"a": 14.2, "b": 3.947, "c": 6.251, "beta": 105.48}, "sites": [["Mg", "2a", 0, 0, 0], ["Rh", "4i", 0.2762, 0, 0.368], ["Pt", "4i", 0.0929, 0, 0.4482], ["Pt", "4i", 0.1819, 0, 0.9156], ["Pt", "4i", 0.364, 0, 0.8155], ["Pt", "4i", 0.4538, 0, 0.2724]]}}, "notes_on_the_results": {"notes": ["The magnetic order is undecided, since the lowest states are too close to rank with confidence. DFT often gives a metal weak moments that the real one lacks, so this one's may not be real.", "Spin–orbit coupling takes its largest spin moment from 0.37 to 0.22 μB."]}, "run_times": {"relaxation_and_ground_state": ["The learned potential PET-MAD, first guess at the structure, which DFT may not use (11 atoms): 16 s on 4 vCPUs (AMD EPYC).", "r²SCAN single point, 2 runs (11 atoms): 26 s (72 k-points, spin-polarised) and 26 s (200 k-points, light settings) on 4 vCPUs (Intel Xeon).", "r²SCAN single point, 17 runs: from 6 s (11 atoms, 200 k-points, spin-polarised, light settings) to 65 s (22 atoms, 294 k-points, spin-polarised) on 16 vCPUs, summing to 8.2 min.", "r²SCAN relaxation, 2 runs (11 atoms, 4 steps): 23 s (588 k-points) and 32 s (240 k-points, spin-polarised) on 16 vCPUs (Intel Xeon).", "r²SCAN single point, 17 runs (spin-polarised, light settings): from 34 s (22 atoms, 120 k-points) to 3.0 min (22 atoms, 144 k-points) on 16 vCPUs, summing to 27 min.", "r²SCAN single point with band energies (11 atoms, 588 k-points, bands at 372 k-points, spin-polarised): 86 s on 16 vCPUs (Intel Xeon).", "r²SCAN single point with density of states (11 atoms, 135 k-points, 1,080-point k-mesh for the density of states, spin-polarised): 17 s on 16 vCPUs (AMD EPYC).", "r²SCAN+SOC single point with density of states (11 atoms, 135 k-points, 1,080-point k-mesh for the density of states): 66 s on 16 vCPUs (AMD EPYC).", "Together these used 11 vCPU-hours."]}}